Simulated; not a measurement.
{"formula": "Cs3CaPb2Cl9", "space_group": "P-3m1", "property": "spin–orbit splittings at the band edges", "method": {"name": "r²SCAN with spin–orbit coupling", "program": "dft", "known_error": "In our tests on 11 semiconductors with no atom heavier than tellurium, r²SCAN's split-off energies were typically 5% under the measured ones (in Carrier and Wei, arXiv:cond-mat/0403409), while its gaps are usually too narrow, and its spin splittings have had only one test against measurement (Sakano et al., arXiv:1205.3005)."}, "notes": ["The bands, and so the gap, were made self-consistent with spin–orbit coupling, with no atom moved.", "The crystal has an inversion, which with time reversal keeps every level twofold, so no band's spins are split.", "The remaining notes are on the crystal's structure and ground state.", "Without spin–orbit coupling, the gap in r²SCAN+rVV10 of a halide of Tl or Pb is typically about 10% too narrow.", "With spin–orbit coupling a gap in r²SCAN+rVV10 is usually too narrow, so it needn't be nearer the real one than the gap without."], "values": {"r²SCAN_gap_without_the_coupling_eV": 3.82, "r²SCAN_gap_with_the_coupling_eV": 2.81, "valence_top_at": "Γ", "conduction_bottom_at": "Γ", "valence_spin_splitting_meV": 0, "valence_spin_splitting_coefficient_α_eV_Å": 0, "conduction_spin_splitting_meV": 0, "conduction_spin_splitting_coefficient_α_eV_Å": 0}, "structure": {"cell": {"a": 7.839, "c": 9.601}, "sites": [["Cs", "1a", 0, 0, 0], ["Cs", "2d", "1/3", "2/3", 0.3343], ["Ca", "1b", 0, 0, 0.5], ["Pb", "2d", "1/3", "2/3", 0.8267], ["Cl", "3e", 0.5, 0, 0], ["Cl", "6i", 0.1613, 0.8387, 0.6608]], "relaxed_in": "r²SCAN+rVV10", "starting_structure": "a calculated one from the Alexandria database"}, "ground_state": {"method": "r²SCAN+rVV10", "program": "dft", "energy_above_hull_meV_per_atom": 23, "magnetic_order": "none"}, "notes_on_the_results": {"notes": ["Without the coupling, the conduction edge at Γ has three levels within 223 meV. With it, the second pair of levels there lies 1.46 eV higher than the first, and the third 1.62 eV higher. The closest fit to one threefold level has a split-off energy of 1.52 eV. That doesn't count as a value, since without the coupling another level lies 947 meV higher, and the coupling here may be strong enough to mingle the two.", "Without the coupling, the valence edge isn't a threefold level that lies clear of the other bands, so it gets no split-off energy."]}, "run_times": {"this_property": ["r²SCAN single point, 2 runs (15 atoms): 13 s (18 k-points) and 15 s (100 k-points) on 4 vCPUs (Intel Xeon).", "r²SCAN single point with band energies (15 atoms, 18 k-points, bands at 44 k-points): 10 s on 16 vCPUs (Intel Xeon).", "r²SCAN single point with band energies (15 atoms, 18 k-points, bands at 3 k-points): 8 s on 4 vCPUs (Intel Xeon).", "r²SCAN+SOC single point with band energies (15 atoms, 18 k-points, with a search for the band edges over many further k-points): 18 s on 16 vCPUs (Intel Xeon).", "Together these used 9.9 vCPU-minutes."]}}